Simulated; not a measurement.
{"formula": "W2Mn3Co", "space_group": "R-3m", "property": "magnetic moments under pressure", "method": {"name": "r²SCAN, from cells of slightly less and more volume with the shape and atoms relaxed, at 0 K", "program": "dft", "known_error": "In our tests of r²SCAN on three strongly magnetic metals, the net moment's fall with pressure was within 12% of the measured one in two of them, but three times too small in YFe₂, and in 29 crystals whose d ln m/d ln V was 1 or more, another meta-GGA found no magnetic order in half, and typically differed by a factor of two in the rest."}, "notes": ["r²SCAN can give V, Cr or Mn moments that are too large, or that the real metal lacks, and may then make it far too soft. In one test, on ten metals in which a third or more of the atoms were of those elements and had at least 1 μB, three bulk moduli were 24 to 43% below the measured ones, and the rest within 18%.", "The values leave out spin–orbit coupling.", "The remaining notes are on the crystal's structure and ground state.", "r²SCAN puts the magnetic metals Cr, Fe and Co too low in energy beside many of their compounds, so one that has been made can seem unstable, most of all where that element is among its competing phases.", "r²SCAN can give a metal moments that are too large, or that the real one lacks, and can choose the wrong order."], "caution": "The crystal's structure or ground state is in some doubt; see the notes after the results.", "values": {"log_moment_slope_with_log_volume": 2.45, "hydrostatic_bulk_modulus_GPa": 201}, "structure": {"cell": {"a": 4.754, "c": 11.72}, "sites": [["W", "6c", 0, 0, 0.3745], ["Mn", "9d", 0.5, 0, 0.5], ["Co", "3a", 0, 0, 0]], "relaxed_in": "r²SCAN", "starting_structure": "a calculated one from the Alexandria database"}, "ground_state": {"method": "r²SCAN", "program": "dft", "energy_above_hull_meV_per_atom": 211, "magnetic_order": "ferrimagnetic"}, "notes_on_the_results": {"notes": ["With 2% less and more volume (steps of 0.02 in ln V), and the shape and atoms relaxed, in the same magnetic order, the pressure changes by +4.21 and −3.82 GPa, which is a bulk modulus of 201 GPa. Each 1% of volume changes a by 0.38% and c by 0.24%.", "The integral of the spin density's size, which is 1.45 μB per atom, changes by −5.02% when squeezed and by +4.78% when stretched, so d ln m/d ln V is 2.45. The net moment changes by −0.156 and +0.167 μB per formula unit.", "The remaining notes are on the crystal's structure and ground state.", "A non-collinear magnetic order, of which none was calculated, is likely to be lower.", "In its magnetic order, a distortion strains the crystal by up to 0.9% and shifts atoms by up to 0.01 Å, which is averaged out in the structure that is given."]}, "run_times": {"this_property": ["r²SCAN relaxation in a fixed cell, 7 runs (6 atoms, 1,152 k-points, spin-polarised): from 23 s (1 step) to 48 s (3 steps) on 16 vCPUs, summing to 4.4 min."]}}